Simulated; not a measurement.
{"formula": "SrSO4", "space_group": "Pnma", "property": "orbital make-up of the electronic states", "method": {"name": "r²SCAN, with Löwdin's projections of the states", "program": "our DFT code", "known_error": "In our tests on 61 crystals, our DFT code and VASP agreed within 0.05 eV on a centre and 1 point on a share nine times in ten, but another choice of orbitals often changes a share by 10 to 60% of itself, and typically moves a centre by 0.1 eV, or by 0.3 for an early metal's d and 0.7 for a metal's p."}, "notes": ["Our DFT code projects the states on free atoms' orbitals, made orthogonal by Löwdin's method, and our own script averages over energy, so counts and shares are approximate.", "A shell's centre is the mean energy of the middle 80% of its filled states, over all its element's atoms, and its marks are the means around their 10% and 90% points. Its count includes its share of the bonds, so a formally empty shell has one too.", "What a shell has below the lowest energy that is counted, as in the 2s bands of N, O and F, is left out, so its count can be short.", "Energies are from the valence-band top, and states are counted down to −12 eV. A shell may have gaps between its marks, so its centre is a mean and needn't be a level. Weight in a distant band can pull a mark far out, and the centre too.", "The shares of the highest filled and the lowest empty state are means over any states that are degenerate with them. Those within 0.3 eV can differ, since a flatter band nearby can outweigh that state.", "The empty d shell of Sr is projected on for the shares, and not for the counts.", "The d shell of Sr is wide enough to take in part of the neighbours' states, so its weight in the filled states can be too high.", "The remaining notes are on the crystal's structure and ground state.", "A crystal with this formula and space group has been made, but this one began from another, predicted structure, and needn't have the same arrangement of atoms.", "The gap in r²SCAN is typically 20 to 30% too narrow, by our tests."], "caution": "Some of these results are doubtful; see the notes after them.", "structure": {"cell": {"a": 13.974, "b": 5.2, "c": 4.634}, "sites": [["Sr", "4c", 0.0959, 0.25, 0.2171], ["S", "4c", 0.3671, 0.25, 0.1497], ["O", "4c", 0.2705, 0.25, 0.2669], ["O", "4c", 0.3679, 0.25, 0.831], ["O", "8d", 0.0783, 0.5181, 0.7473]], "relaxed_in": "r²SCAN", "starting_structure": "a calculated one from the Alexandria database"}, "values": {"filled_shells": {"S 3p": {"electrons_per_atom": 1.2, "centre_eV": -5.91, "lower_mark_eV": -6.3, "upper_mark_eV": -4.2}, "O 2p": {"electrons_per_atom": 4.9, "centre_eV": -2.62, "lower_mark_eV": -6.3, "upper_mark_eV": -0.3}}, "shares_within_0.3_eV_of_the_valence_band_top_percent": {"O 2p": 98, "Sr 4d": 1, "the rest": 1}, "shares_within_0.3_eV_of_the_conduction_band_bottom_percent": {"O 2p": 4, "Sr 4d": 2, "S 3p": 1, "the rest": 94}, "shares_of_the_highest_filled_state_percent": {"O 2p": 99, "the rest": 1}, "shares_of_the_lowest_empty_state_percent": {"O 2p": 3, "Sr 4d": 1, "the rest": 96}}, "ground_state": {"method": "r²SCAN", "program": "our DFT code", "energy_above_hull_meV_per_atom": 43, "magnetic_order": "none"}, "notes_on_the_results": {"notes": ["The rest of the states lies in shells that aren't named, such as most elements' outer s, or in no orbital, as between the atoms. At the conduction-band bottom it is so large that the named shells are a poor description. Most metals' empty p shells aren't projected on, so their neighbours' counts and shares take in part of that weight.", "The remaining notes are on the crystal's structure and ground state.", "The crystal lies 43 meV per atom above another structure of this formula, one built by analogy with a form of SrSeO₄, in space group P2_1/c."]}, "run_times": {"this_property": ["Our DFT code, r²SCAN single point with density of states, 2 runs (24 atoms, 90 k-points, 528-point k-mesh for the density of states): 43 to 50 s each on 16 vCPUs (Intel Xeon).", "Of these, the runs added for the analysis of the shells (methods run: r²SCAN) used 13 vCPU-minutes.", "Of these, the runs added for the analysis of the band edges (methods run: r²SCAN) used 11 vCPU-minutes.", "A calculation may also rest on runs that weren't added for it."]}}